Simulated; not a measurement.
{"formula": "CsNO3", "space_group": "P3_1", "property": "relaxed structure and ground state", "method": {"name": "AM05", "program": "VASP 6.6.1", "in_general": "The crystal is relaxed with density functional theory in VASP, a plane-wave PAW code, using AM05, a GGA functional, with spin. DFT starts from a learned potential's guess (PET-MAD or PET-OMat) where that lies near the starting structure, and from the starting structure too where the guess goes far. A few collinear magnetic orders are tried wherever a moment survives, and the relaxation keeps the starting symmetry unless such an order lowers it. All this is at 0 K, for perfectly ordered crystals, without zero-point energy, spin–orbit coupling, a Hubbard U or long-range dispersion forces. VASP gives the energies, forces and stresses, and our own optimiser moves the atoms and the cell, with the stress corrected for the finite cutoff."}, "structure": {"cell": {"a": 11.115, "c": 7.855}, "sites": [["Cs", "3a", 0.0986, 0.2198, 0], ["Cs", "3a", 0.1111, 0.5533, 0.3484], ["Cs", "3a", 0.4468, 0.2309, 0.3695], ["N", "3a", 0.0952, 0.8927, 0.1367], ["N", "3a", 0.1302, 0.5923, 0.8253], ["N", "3a", 0.4623, 0.2241, 0.8979], ["O", "3a", 0.0234, 0.2421, 0.4303], ["O", "3a", 0.0662, 0.8134, 0.2621], ["O", "3a", 0.0717, 0.4651, 0.796], ["O", "3a", 0.0972, 0.639, 0.9517], ["O", "3a", 0.1121, 0.1099, 0.3812], ["O", "3a", 0.2247, 0.6768, 0.7262], ["O", "3a", 0.4147, 0.3021, 0.9336], ["O", "3a", 0.4215, 0.1469, 0.7697], ["O", "3a", 0.5537, 0.2232, -0.0068]], "relaxed_in": "AM05", "starting_structure": "a calculated one from the Materials Project", "before_relaxation": {"space_group": "P3_1", "cell": {"a": 10.846, "c": 7.681}, "sites": [["Cs", "3a", 0.099, 0.2217, 0], ["Cs", "3a", 0.1089, 0.5537, 0.3512], ["Cs", "3a", 0.4451, 0.2305, 0.3765], ["N", "3a", 0.0977, 0.8997, 0.1348], ["N", "3a", 0.136, 0.5983, 0.8257], ["N", "3a", 0.4677, 0.2278, 0.9083], ["O", "3a", 0.0091, 0.2324, 0.4275], ["O", "3a", 0.0718, 0.8179, 0.2624], ["O", "3a", 0.0745, 0.4668, 0.8003], ["O", "3a", 0.103, 0.6503, 0.9523], ["O", "3a", 0.1097, 0.1049, 0.3781], ["O", "3a", 0.2337, 0.6821, 0.7225], ["O", "3a", 0.4222, 0.3107, 0.9466], ["O", "3a", 0.4229, 0.1486, 0.7768], ["O", "3a", 0.561, 0.224, 0.0044]]}}, "values": {"volume_Å3_per_atom": 18.68, "density_g_per_cm3": 3.47, "band_gap_eV": 3.4, "least_direct_gap_eV": 3.42, "magnetic_order": "none"}, "notes_on_the_results": {"notes": ["Relaxed CsNO₃: space group P3_1, 45 atoms in the primitive cell, 18.68 Å³ per atom, 3.47 g/cm³", "Neighbours: Cs1 has 12 O at 3.18 to 3.64 Å. Cs2 and Cs3 have 11 O at 3.16 to 3.62 Å [more O from 3.72 Å]. N1, N2 and N3 have 3 O at 1.25 to 1.27 Å. O1, O2, O4, O5, O6, O8 and O9 have 1 N at 1.25 to 1.27 Å and 4 Cs at 3.16 to 3.64 Å. O3 and O7 have 1 N at 1.25 Å and 3 Cs at 3.19 to 3.62 Å. The shortest Cs–N distance is 3.70 Å.", "Elemental O couldn't be calculated in AM05, so there is no formation energy.", "Magnetism: no moments survive from a start with parallel spins.", "Band gap (AM05): 3.40 eV, indirect, from Γ to L. The least direct gap is 3.42 eV, at L."]}, "run_times": {"this_calculation": ["The learned potential PET-MAD, first guess at the structure, which DFT may not use (45 atoms): 22 s on 4 vCPUs (Intel Xeon).", "VASP, AM05 single point, 2 runs (45 atoms): 4.5 min (36 k-points) and 24 min (9 k-points, spin-polarised, light settings) on 32 vCPUs (Intel Xeon).", "The learned potential PET-OMat, finite-difference Hessian to precondition DFT's relaxation (45 atoms): 25 s on 4 vCPUs (AMD EPYC).", "VASP, AM05 relaxation (45 atoms, 9 k-points, 5 steps): 6.7 min on 32 vCPUs (Intel Xeon).", "VASP, AM05 single point with band energies (45 atoms, 12 k-points, bands at 29 k-points): 8.7 min on 32 vCPUs (AMD EPYC).", "Together these used 23 vCPU-hours."]}}